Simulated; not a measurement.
{"formula": "Dy2Fe14Al3", "space_group": "R-3m", "property": "relaxed structure and formation energy", "method": {"name": "r²SCAN", "program": "our DFT code", "known_error": "On magnetic metals in our tests, it missed measured formation enthalpies by 0.08 eV per atom and volumes by 2% on average. Its competing phases and elements may have used any of our builds. Put on one zero, their energies agreed within 0.13 meV per atom in nine of ten, but about one magnetic run in fifty ended in another state."}, "notes": ["A learned potential took the relaxation's first steps, and DFT finished it. No distortion of lower symmetry was looked for, except any that an order of spins or orbitals brings, so the crystal may be unstable against one.", "The hull is built from a list of measured and predicted phases of these elements, in the same method. Most of those were relaxed by a learned potential and then loosely by DFT, which in a few left the potential's cell as it was.", "The states at the Fermi level are averaged over about 0.1 eV.", "A label such as Fe1 counts that element's sites, in the structure's order.", "Our list of phases has no other structure of this formula, so none was compared.", "Dy is calculated as trivalent, with its 4f electrons held in the core, so their moment and levels are left out. Its PAW file is pslibrary's, regenerated with an added f projector that was set by agreement with VASP.", "Holding 4f in the core leaves false steps in formation energy from one lanthanide to the next. The energy above the hull mostly cancels these steps. r²SCAN puts the magnetic metals Cr, Fe and Co too low in energy beside many of their compounds, so one that has been made can seem unstable, most of all where that element is among its competing phases. In our tests, the formation energies of CoSb, Co₂P, Zr₂Co, HfCo₂, FeGe, FeSi and Cr₃Si lay about 0.1 to 0.2 eV per atom above measured ones, but those of Pt's alloys with Cr or Fe (CrPt₃, FePt, FePt₃ and Fe₃Pt) lay about as far below. A frozen 4f shell overstates the lanthanides' contraction.", "r²SCAN can give a metal moments that are too large, or that the real one lacks, and can choose the wrong order."], "values": {"formation_energy_eV_per_atom": -0.063, "energy_above_hull_meV_per_atom": 86, "band_gap_eV": 0.0, "states_at_fermi_level_per_eV_per_atom": 0.85, "unenhanced_sommerfeld_coefficient_mJ_per_K2_per_mol_of_atoms": 2.0, "density_g_per_cm3": 7.37, "volume_Å3_per_atom": 14.09, "magnetic_order_without_4f_moments": "ferromagnetic", "kind_of_order_is_decided_in_this_method": true, "net_moment_without_4f_moments_μB_per_formula_unit": 34.02, "dimensions_of_bonding": 3, "is_polar": false, "nearest_neighbours_Å": {"Fe–Fe": 2.39, "Fe–Al": 2.47, "Dy–Fe": 3.02}, "neighbours": {"Dy": "16 Fe at 3.02 to 3.34 Å and 3 Al at 3.38 Å", "Fe1": "10 Fe (1 at 2.39, 3 at 2.67 and 6 at 2.78 Å), 3 Al at 2.63 Å and 1 Dy at 3.26 Å", "Fe2": "2 Al at 2.49 Å, 8 Fe at 2.51 to 2.78 Å and 2 Dy at 3.02 Å [distorted icosahedron]", "Fe3": "7 Fe at 2.45 to 2.70 Å, 2 Al at 2.47 Å and 3 Dy (1 at 3.07, 1 at 3.17 and 1 at 3.34 Å) [distorted icosahedron]", "Al": "10 Fe (4 at 2.47, 4 at 2.49 and 2 at 2.63 Å) and 2 Dy at 3.38 Å [icosahedron]"}, "shortest_distances_of_other_pairs_Å": {"Dy–Dy": 3.87}, "lowest_mixture_of_other_formulas": [{"formula": "DyFe2Al", "space_group": "Pmma", "share_of_atoms": 0.421, "formation_energy_eV_per_atom": -0.25, "structure_is_from": "Alexandria"}, {"formula": "Fe5Al", "space_group": "C2/m", "share_of_atoms": 0.316, "formation_energy_eV_per_atom": -0.138, "structure_is_by_analogy": true}, {"formula": "Fe", "share_of_atoms": 0.263}], "energy_above_that_mixture_meV_per_atom": 86}, "structure": {"cell": {"a": 8.519, "c": 12.78}, "sites": [["Dy", "6c", 0, 0, 0.3484], ["Fe", "6c", 0, 0, 0.0937], ["Fe", "18f", 0.2947, 0, 0], ["Fe", "18h", 0.1658, 0.8342, 0.4938], ["Al", "9d", 0.5, 0, 0.5]], "relaxed_in": "r²SCAN", "before_relaxation": {"source": "a calculated one from the Materials Project", "space_group": "R-3m", "cell": {"a": 8.481, "c": 12.551}, "sites": [["Dy", "6c", 0, 0, 0.3413], ["Fe", "6c", 0, 0, 0.0921], ["Fe", "18f", 0.2942, 0, 0], ["Fe", "18h", 0.1647, 0.8353, 0.4932], ["Al", "9d", 0.5, 0, 0.5]]}}, "notes_on_the_results": {"notes": ["The formation energy is relative to hcp Dy (taken without spin, though weak 5d moments would lower that metal by about 20 meV per atom in r²SCAN with 4f frozen), ferromagnetic bcc Fe and fcc Al.", "The relaxed crystal is itself among the listed phases, one from the Materials Project, and the Materials Project or the COD lists a sample in its space group."]}, "run_times": {"relaxation_and_ground_state": ["The learned potential PET-OMat, first guess at the structure, which DFT may not use (19 atoms): 9 s on 4 vCPUs (AMD EPYC).", "Our DFT code, r²SCAN single point (19 atoms, 50 k-points, spin-polarised): 17 s on 4 vCPUs (Intel Xeon 6975P-C).", "Our DFT code, r²SCAN single point (19 atoms, 400 k-points, spin-polarised): 37 s on 16 vCPUs (Intel Xeon).", "Our DFT code, r²SCAN relaxation (19 atoms, 175 k-points, spin-polarised, 7 steps): 8 s on one H100 GPU.", "Our DFT code, r²SCAN relaxation (19 atoms, 175 k-points, spin-polarised, 7 steps): 87 s on 16 vCPUs (AMD EPYC).", "Our DFT code, r²SCAN single point, 15 runs (light settings): from 9 s (19 atoms, 175 k-points) to 99 s (38 atoms, 98 k-points, spin-polarised) on 4 vCPUs, summing to 11 min.", "Our DFT code, r²SCAN single point (38 atoms, 192 k-points, spin-polarised): 55 s on 16 vCPUs (AMD EPYC).", "Our DFT code, r²SCAN relaxation (38 atoms, 72 k-points, spin-polarised, 8 steps): 1.8 min on 16 vCPUs (AMD EPYC).", "Our DFT code, r²SCAN single point with band energies (19 atoms, 400 k-points, bands at 98 k-points, spin-polarised): 5.4 min on 4 vCPUs (Intel Xeon Platinum 8259CL).", "Together these used 2.4 vCPU-hours and 8 s of an H100."]}}